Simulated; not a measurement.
{"formula": "Na2MnUN4", "space_group": "P2/m", "property": "relaxed structure and formation energy", "method": {"name": "r²SCAN", "program": "dft", "known_error": "On compounds of Pa to Cm in our tests, with or without rVV10, it missed over 50 measured formation enthalpies by 0.07 to 0.08 eV per atom and 147 volumes by 2.2% on average. Its competing phases and elements may have used any of our builds. Put on one zero, their energies agreed within 0.13 meV per atom in nine of ten, but about one magnetic run in fifty ended in another state."}, "notes": ["A learned potential took the relaxation's first steps, and DFT finished it. No distortion of lower symmetry was looked for, except any that an order of spins or orbitals brings, so the crystal may be unstable against one.", "The values with spin–orbit coupling rest on a further run, with no atom moved and the spins started along c. All the others leave it out. With Pa to Cm we haven't tested the coupling's effect on the formation energy against measurement, and it can differ much between functionals and between programs.", "The hull is built from a list of measured and predicted phases of these elements, in the same method. Most of those were relaxed by a learned potential and then loosely by DFT, which in a few left the potential's cell as it was.", "In our tests the cohesive energies of 22 transition metals missed by 0.4 eV per atom on average, and a compound carries its elements' errors in proportion.", "In our tests the cohesive energies of Th to Cm missed by up to 1 eV per atom.", "A label such as Na1 counts that element's sites, in the structure's order.", "Our list of phases has no other structure of this formula, so none was compared.", "One of its competing phases is an azide, and r²SCAN makes azides too stable beside N₂. In our tests without dispersion, 11 metal azides all came out below their measured formation enthalpies (Gray and Waddington, 1956, Proc. R. Soc. Lond. A 235, 106), by 0.5 to 1.1 eV for each N₃ group. So an azide can seem stable though the real one would release energy by giving off N₂.", "In our tests against measurement, r²SCAN bound U₂N₃ too strongly, by 0.12 to 0.15 eV per atom, though it had UN's formation energy right.", "Uranium has no stable isotope, so this crystal is radioactive.", "Its gap is called direct or indirect in the zone of the magnetic cell, which is twice as large as the crystal's primitive cell and folds its bands.", "With spin–orbit coupling a gap in r²SCAN is usually too narrow, so it needn't be nearer the real one than the gap without.", "r²SCAN can choose the wrong magnetic order, or give one to a crystal that really has none."], "caution": "Some of these results are doubtful; see the notes after them.", "structure": {"cell": {"a": 5.32, "b": 3.336, "c": 5.879, "beta": 107.4}, "sites": [["Na", "1a", 0, 0, 0], ["Na", "1e", 0.5, 0.5, 0], ["Mn", "1f", 0, 0.5, 0.5], ["U", "1g", 0.5, 0, 0.5], ["N", "2m", 0.2202, 0, 0.6864], ["N", "2n", 0.259, 0.5, 0.3105]], "relaxed_in": "r²SCAN", "before_relaxation": {"source": "a calculated one from the Alexandria database", "space_group": "P2/m", "cell": {"a": 5.339, "b": 3.353, "c": 5.937, "beta": 107.35}, "sites": [["Na", "1a", 0, 0, 0], ["Na", "1e", 0.5, 0.5, 0], ["Mn", "1f", 0, 0.5, 0.5], ["U", "1g", 0.5, 0, 0.5], ["N", "2m", 0.2193, 0, 0.6854], ["N", "2n", 0.2601, 0.5, 0.312]]}}, "values": {"formation_energy_eV_per_atom": -0.825, "energy_above_hull_meV_per_atom": 9, "cohesive_energy_eV_per_atom": 4.58, "band_gap_eV": 0.67, "gap_is_direct": false, "least_direct_gap_eV": 0.85, "density_g_per_cm3": 6.59, "volume_Å3_per_atom": 12.45, "magnetic_order": "antiferromagnetic", "kind_of_order_is_decided_in_this_method": true, "net_moment_μB_per_formula_unit": 0.0, "formation_energy_with_spin_orbit_eV_per_atom": -0.858, "band_gap_with_spin_orbit_eV": 0.55, "dimensions_of_bonding": 3, "is_polar": false, "nearest_neighbours_Å": {"Mn–N": 2.01, "U–N": 2.1, "Na–N": 2.46}, "neighbours": {"Na1": "6 N (2 at 2.46 and 4 at 2.55 Å) [NaN₆ octahedron, angles 75 to 105°]", "Na2": "6 N (2 at 2.53 and 4 at 2.60 Å) [NaN₆ octahedron, angles 78 to 102°]", "Mn": "6 N (2 at 2.01 and 4 at 2.14 Å) and 4 U at 3.14 Å [MnN₆ octahedron, angles 78 to 102°]", "U": "6 N (2 at 2.10 and 4 at 2.19 Å), 4 Mn at 3.14 Å, 6 Na (2 at 3.32 and 4 at 3.38 Å) and 2 U at 3.34 Å [UN₆ octahedron, angles 81 to 99°]", "N1": "1 U at 2.10 Å, 2 Mn at 2.14 Å and 3 Na (1 at 2.46 and 2 at 2.60 Å)", "N2": "1 Mn at 2.01 Å, 2 U at 2.19 Å and 3 Na (1 at 2.53 and 2 at 2.55 Å)"}, "shortest_distances_of_other_pairs_Å": {"Na–Na": 3.14, "Na–Mn": 3.32, "Mn–Mn": 3.34}, "lowest_mixture_of_other_formulas": [{"formula": "NaUN2", "space_group": "R-3m", "share_of_atoms": 0.5, "formation_energy_eV_per_atom": -1.274, "structure_is_from": "Alexandria"}, {"formula": "Na2MnN2", "space_group": "Ibam", "share_of_atoms": 0.25, "formation_energy_eV_per_atom": -0.383, "structure_is_from": "Alexandria"}, {"formula": "MnN", "space_group": "Fm-3m", "share_of_atoms": 0.15, "formation_energy_eV_per_atom": -0.587, "structure_is_from": "the Materials Project"}, {"formula": "NaN3", "space_group": "C2/m", "share_of_atoms": 0.1, "formation_energy_eV_per_atom": -0.13, "structure_is_from": "the Materials Project"}], "energy_above_that_mixture_meV_per_atom": 9}, "notes_on_the_results": {"notes": ["Through its 6 N, Na1 shares edges with 6 Na, 4 Mn and 2 U, and corners with 6 U. Through its 6 N, Na2 shares edges with 6 Na, 2 Mn and 4 U, and corners with 6 Mn. Through its 6 N, Mn shares edges with 6 Na, 2 Mn and 4 U, and corners with 6 Na. Through its 6 N, U shares edges with 6 Na, 4 Mn and 2 U, and corners with 6 Na.", "The formation energy is relative to bcc Na, antiferromagnetic δ-Mn (lower in r²SCAN than its usual form), α-U and N₂ molecules.", "Without a U, the gap in r²SCAN of a compound with moments on an open d shell can be several times too narrow."]}, "run_times": {"relaxation_and_ground_state": ["The learned potential PET-OMat, first guess at the structure, which DFT may not use (8 atoms): 8 s on 4 vCPUs (AMD EPYC).", "r²SCAN single point, 14 runs: from 12 s (8 atoms, 120 k-points, light settings) to 44 s (8 atoms, 378 k-points, spin-polarised) on 4 vCPUs (Intel Xeon), summing to 4.8 min.", "r²SCAN single point, 6 runs (spin-polarised): from 12 s (8 atoms, 384 k-points) to 19 s (16 atoms, 231 k-points) on 16 vCPUs (Intel Xeon), summing to 86 s.", "r²SCAN relaxation (8 atoms, 180 k-points, spin-polarised, 8 steps): 37 s on 16 vCPUs (Intel Xeon).", "r²SCAN single point with band energies, 4 runs (16 atoms, spin-polarised): from 18 s (60 k-points, bands at 12 k-points) to 33 s (231 k-points, bands at 191 k-points) on 16 vCPUs (Intel Xeon), summing to 93 s.", "r²SCAN+SOC single point with band energies, 2 runs (16 atoms, 60 k-points): 22 s (with a search for the band edges over many further k-points) and 27 s (bands at 12 k-points) on 16 vCPUs (Intel Xeon).", "Together these used 90 vCPU-minutes."]}}